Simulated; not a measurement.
{"formula": "Ag2W2O7", "space_group": "P-1", "property": "point defect", "of": {"defect": "interstitial Ag"}, "method": {"name": "r²SCAN supercell at one k-point, searched from several starting structures in PBEsol, corrected for its size, and set against HSE06's band edges", "program": "VASP 6.6.1, with our DFT code for the band edges and the permittivity, and pydefect 0.10.1 for the correction"}, "notes": ["Charges from +3 to −1 were calculated, in a supercell of 88 atoms whose images lie 10.1 Å apart. There, at one mean-value k-point, away from Γ, VASP relaxed ten defect structures with PBEsol, and then, with r²SCAN, the best at each charge that the defect held. A relaxation stops, often at its first step in the second functional, once it is predicted to gain under 4 meV more in the first or 8 meV in the second, and that gain is counted. One that runs out of steps may have up to 50 meV left. The size correction (after Kumagai and Oba) uses a static permittivity of 10 to 21 by axis.", "Where Ag has a partly filled d or f shell, its levels are less sure, since r²SCAN misplaces such a shell.", "Only its likeliest places were calculated, so a lower one may have been missed. Only the nearest neighbours are listed, so longer bonds may be left out. In such a compound of W, HSE06's gap may be too wide as well as too narrow, and the levels' depths err with it. The edges' error also passes into the formation energies of charged states, and of those with a shallow or localised carrier.", "The remaining notes are on the crystal's structure and ground state.", "r²SCAN puts Cu's and Ag's filled d levels too high, so such a compound's gap is typically 0.8 to 1.5 eV too narrow, and can close."], "caution": "Some of these results are doubtful; see the notes after them.", "structure": {"cell": {"a": 6.014, "b": 7.084, "c": 7.605, "alpha": 72.55, "beta": 85.53, "gamma": 76.52}, "sites": [["Ag", "2i", 0.2212, 0.2132, 0.2452], ["Ag", "2i", 0.2237, 0.835, 0.539], ["W", "2i", 0.2321, 0.2465, 0.7239], ["W", "2i", 0.2254, 0.7906, 0.046], ["O", "2i", 0.0733, 0.7865, 0.2954], ["O", "2i", 0.1075, 0.1426, 1.0018], ["O", "2i", 0.1654, 0.5052, 0.6983], ["O", "2i", 0.2771, 0.5361, 0.0686], ["O", "2i", 0.2987, 0.9016, 0.8046], ["O", "2i", 0.3424, 0.2271, 0.5051], ["O", "2i", 0.482, 0.816, 0.1536]], "relaxed_in": "r²SCAN", "starting_structure": "a measured one from the Crystallography Open Database"}, "values": {"host_band_gap_eV": 2.86, "stable_charges": [1, 0], "further_charges_may_be_stable": true, "transition_levels": [{"charges": "+1/0", "above_valence_band_eV": null, "below_conduction_band_eV": null}], "formation_energy_with_fermi_level_at_valence_band_top_eV": {"+1": -0.52, "0": null, "-1": 5.76}, "formation_energy_with_fermi_level_in_mid_gap_eV": 0.91, "growth_for_these_energies": {"chemical_potentials_from_elements_at_0_K_eV": {"Ag": 0.0}, "in_equilibrium_with": ["elemental Ag", "solid WO₃ from the Materials Project"]}}, "ground_state": {"method": "r²SCAN", "program": "our DFT code", "energy_above_hull_meV_per_atom": 0, "magnetic_order": "none"}, "notes_on_the_results": {"notes": ["Aligned by the mean electrostatic potential, HSE06's valence-band top lies 0.75 eV below r²SCAN's, and its conduction-band bottom 0.37 eV above r²SCAN's, whose gap is 1.74 eV with the supercell's settings. These values leave out spin–orbit coupling, which narrows the ground state's gap by 0.03 eV. Unless it is said below, a deep level stays put while those edges move, so its depth changes by that edge's shift.", "The level (+1/0) isn't settled: at a charge of 0, the search for a trapped electron found only one that has at most a quarter of its orbital on any one atom, and whose depth this method can't give. It isn't known whether the defect can turn negative.", "At a charge of +1, it has 3 O at 2.13 to 2.37 Å.", "At a charge of −1 it or the atoms near it can rearrange, but the best such structure that was found misses being stable by 0.64 eV where it comes nearest: it has 4 O at 2.17 to 2.61 Å and 1 Ag at 2.59 Å, and one Ag atom has moved 0.8 Å away from it.", "By these energies the crystal can't form from O₂ at 1000 K and 1 bar (−1.10 eV for O), so the growth that needs the least of that gas is taken, whether or not it is the best.", "These further numbers aren't settled. A state at a charge of 0 isn't counted, since a carrier might trap itself more deeply. If it is counted, then by r²SCAN's own states, at +1, 0 and −1, (+1/0) lies 0.45 eV inside the conduction band. A carrier in a wide orbital is counted from its band edge there, and moves with it from r²SCAN to HSE06. The energy of an electron in a wide orbital depends on the cell. At its one k-point, the perfect crystal's lowest empty level lies 0.16 eV above the conduction-band bottom. At a charge of 0 the search for a trapped electron found one that is bound by 0.41 eV, but only 15% of it lies on its leading atom. The distortion that traps the electron costs 0.31 eV, so that its light would peak at 2.14 eV.", "These numbers aren't settled, and are only for information. With the Fermi level at the valence-band top, the formation energy came out at 2.27 eV or less at a charge of 0. A bound isn't a run's energy, but that of the next charge with a weakly bound carrier added.", "With the Fermi level less than 0.52 eV above the valence-band top its energy is below zero, so it would form until it had pushed the Fermi level back.", "The remaining notes are on the crystal's structure and ground state.", "The crystal's relaxation moved far from the starting structure."], "on_the_method": {"known_error": "This sort of defect wasn't checked systematically, but donors' levels deeper than 0.1 eV were 0.4 eV from measured ones on average, and anion vacancies' 0.6 eV; formation energies were 0.5 eV off for Schottky and Frenkel pairs, nearly all in halides, and a like calculation of neutral oxygen vacancies was 0.8 eV off."}}, "run_times": {"this_property": ["Our DFT code, r²SCAN single point (22 atoms, 36 k-points): 13 s on 4 vCPUs (Intel Xeon 6975P-C).", "Our DFT code, HSE06 single point with band energies (22 atoms, 36 k-points, bands at 1 k-point): 2.8 min on 16 vCPUs (AMD EPYC).", "Our DFT code, r²SCAN single point with band energies (22 atoms, 72 k-points, bands at 4 k-points): 19 s on 4 vCPUs (AMD EPYC 9R45).", "Our DFT code, r²SCAN DFPT Γ-point phonons, permittivity and Born charges with their ground state (22 atoms, 60 k-points, further k-points of its own for the field's response): 10 s on one H100 GPU.", "pydefect, finite-size charge corrections, 16 runs: 2 to 4 s each on 4 vCPUs, summing to 41 s.", "Its runs, timed or not, include those on the perfect crystal, and any on an element, but not those behind its hull of competing phases."]}}